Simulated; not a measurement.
{"formula": "KCdP3O9", "space_group": "P-6c2", "property": "orbital make-up of the electronic states", "method": {"name": "r²SCAN, with Löwdin's projections of the states", "program": "our DFT code", "known_error": "In our tests on 61 crystals, our DFT code and VASP agreed within 0.05 eV on a centre and 1 point on a share nine times in ten, but another choice of orbitals often changes a share by 10 to 60% of itself, and typically moves a centre by 0.1 eV, or by 0.3 for an early metal's d and 0.7 for a metal's p."}, "notes": ["Our DFT code projects the states on free atoms' orbitals, made orthogonal by Löwdin's method, and our own script averages over energy, so counts and shares are approximate.", "A shell's centre is the mean energy of the middle 80% of its filled states, over all its element's atoms, and its marks are the means around their 10% and 90% points. Its count includes its share of the bonds, so a formally empty shell has one too.", "In our tests against measurement (in arXiv:1505.05245 and arXiv:2007.11150), r²SCAN put the d states of Zn and Cd 1.6 to 3.2 eV too high.", "Energies are from the valence-band top, and states are counted down to −12 eV, or −17 for K 3p and Cd 4d. A shell may have gaps between its marks, so its centre is a mean and needn't be a level. Weight in a distant band can pull a mark far out, and the centre too.", "The shares of the highest filled and the lowest empty state are means over any states that are degenerate with them. Those within 0.3 eV can differ, since a flatter band nearby can outweigh that state.", "The remaining notes are on the crystal's structure and ground state.", "The gap in r²SCAN is typically 20 to 30% too narrow, by our tests."], "caution": "Some of these results are doubtful; see the notes after them.", "values": {"filled_shells": {"K 3p": {"electrons_per_atom": 6.0, "centre_eV": -10.64, "lower_mark_eV": -10.8, "upper_mark_eV": -10.4}, "Cd 4d": {"electrons_per_atom": 10.0, "centre_eV": -5.38, "lower_mark_eV": -6.5, "upper_mark_eV": -3.0}, "P 3p": {"electrons_per_atom": 1.1, "centre_eV": -5.72, "lower_mark_eV": -10.3, "upper_mark_eV": -1.9}, "O 2p": {"electrons_per_atom": 5.1, "centre_eV": -2.93, "lower_mark_eV": -7.5, "upper_mark_eV": -0.5}}, "shares_within_0.3_eV_of_the_valence_band_top_percent": {"O 2p": 96, "Cd 4d": 2, "the rest": 1}, "shares_within_0.3_eV_of_the_conduction_band_bottom_percent": {"O 2p": 4, "P 3p": 1, "the rest": 95}, "shares_of_the_highest_filled_state_percent": {"O 2p": 98, "Cd 4d": 1, "the rest": 1}, "shares_of_the_lowest_empty_state_percent": {"O 2p": 2, "P 3p": 1, "the rest": 97}}, "structure": {"cell": {"a": 6.789, "c": 10.194}, "sites": [["K", "2a", 0, 0, 0], ["Cd", "2c", "1/3", "2/3", 0], ["P", "6k", 0.4367, 0.062, 0.25], ["O", "6k", 0.4382, 0.299, 0.25], ["O", "12l", 0.0556, 0.3864, 0.1245]], "relaxed_in": "r²SCAN", "starting_structure": "a calculated one from the Materials Project"}, "ground_state": {"method": "r²SCAN", "program": "our DFT code", "energy_above_hull_meV_per_atom": 0, "magnetic_order": "none"}, "notes_on_the_results": {"notes": ["What a shell has below the lowest energy that is counted, as in the 2s bands of N, O and F, is left out, so its count can be short. That limit may run through a band here, so the marks and centres of P 3p may depend on it.", "The highest energy at which K 3p holds most of the states is −10.59 eV, with no empty range between that and the next filled states.", "The rest of the states lies in shells that aren't named, such as most elements' outer s, or in no orbital, as between the atoms. At the conduction-band bottom it is so large that the named shells are a poor description. Most metals' empty p shells aren't projected on, so their neighbours' counts and shares take in part of that weight."]}, "run_times": {"this_property": ["Our DFT code, r²SCAN single point with density of states (28 atoms, 75 k-points, 600-point k-mesh for the density of states): 86 s on 16 vCPUs (Intel Xeon)."]}}